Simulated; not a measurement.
{"reaction": "[MoOF₂(OH)₃]²⁻ + H⁺ + e⁻ ⇌ [MoF₂(OH)₄]²⁻", "what": "Reduction of Mo(V) with 2 × fluoride, at a net charge of −2, to Mo(IV), with a proton for each electron", "ligand": {"name": "fluoride", "as_a_neutral_molecule": "HF", "SMILES_without_its_movable_protons,_and_with_its_donors_numbered": "[F-:1]"}, "about": "An equilibrium in water at 25 °C and infinite dilution, of the sort that decides what wet etches, cleans and polishes dissolve and keep in solution. A complex here has one central atom, and is given in its lowest form found, with whatever number of bound waters that has. Ions and ligands are crossed to fill series, so many of these species would really precipitate, polymerise or react further, or form too slowly to be seen, and none of that is considered.", "series": ["Reduction of M(V) with 2 × fluoride, at a net charge of −2, to M(IV), with a proton for each electron", "Reduction of Mo(V) with 2 × L, at a net charge of −2, to Mo(IV), with a proton for each electron", "Reduction of Mo(V) with n × fluoride, at a net charge of −2, to Mo(IV), with a proton for each electron", "Reduction of Mo(V) with 2 × fluoride, at a net charge of q, to Mo(IV), with a proton for each electron"], "method": {"solvent": "There are two models of the water, both inside a continuum. The fuller one gives each solute 12 explicit outer waters, beyond any that are bound to its centre. The other has no outer waters. The continuum has no hydrogen bonds, and hydrates small or highly charged ions too weakly, so without outer waters a reaction that neutralises charge is often too favourable by many powers of ten.", "structures": "The learned potential OrbMol-v2, with a cheap continuum and corrections from DFT, searched the number of bound waters, the donors, the protons' places, the shape and the conformation. The lowest forms were then relaxed in B3LYP-D4 by PySCF, in C-PCM water with SMD's radii, with def2-SVP on H to F, def2-TZVP on heavier atoms (less the main groups' f functions), and diffuse functions on N, chalcogens and halogens. They were ranked by their free energy in ωB97M-V, the main method, less 8 kJ/mol for each bound water, which is our estimate of its gain from outer waters. The lowest was given outer waters, as were any close second and any likely form with one or two more bound waters, which may last only among outer ones. The lowest of those was then taken, by that method and the potential's vibrations, or by DFT's own where those were in doubt. It's used in every method. The model with no outer waters uses the form from which that cluster was begun, which needn't be its own lowest. Except under its clusters, a species is described below as it is with no outer waters.", "outer_waters": "The learned potential searched about 250 arrangements of the outer waters on that form, and B3LYP-D4 relaxed the whole of the likeliest cluster in which the solute keeps its protons and ligands. Its vibrations are from one-sided differences of DFT's forces, less the potential's estimate of their anharmonic error. A solute X has the chemical potential of X(H₂O)₁₂, less that of (H₂O)₁₂ at a twelfth of the liquid's concentration. One minimum so stands for the liquid's many arrangements. Bound waters may come off as it relaxes, which leaves more than 12 outer ones, and those further ones are subtracted at water's own chemical potential. The solute's conformation isn't searched again among the waters, so it may keep an inner hydrogen bond that they would really open. A free ligand, or an ion with only water's ligands, usually has the mean of two or three independent searches. Any CCSD(T) value with outer waters is ωB97M-V's, plus what CCSD(T) changes in the reaction without them, in which each proton is for this counted as H₃O⁺ less H₂O. There is none if a species has another form among the waters.", "free_energies": "All methods share the terms for nuclear motion: a rigid rotor with B3LYP-D4's unscaled harmonic vibrations, from differences of its forces, with Grimme's free-rotor entropy for modes under about 100 cm⁻¹. Small imaginary wavenumbers, which waters' nearly free turns often give, count as real. The terms include the spin's multiplicity and the symmetry number, which for a complex and its clusters is that of its donors on the nearest ideal polyhedron, halved if it's chiral and its ligand isn't. A linear complex has the whole molecule's, if that is larger. Other forms, conformers and orbital degeneracy aren't counted. Solutes are at 1 mol/L, and water is the pure liquid.", "stand_ins": "So it searched again, with a closed-shell element standing in for the centre, for the forms and outer waters of [MoOF₂(OH)₃]²⁻, and for the forms and outer waters of [MoF₂(OH)₄]²⁻. DFT relaxed both results with the real element, and the second was taken if it was clearly lower or a new form.", "energies": "Final energies are single points by PySCF, in the def2-TZVPD basis with density fitting, in SMD's continuum of water at 25 °C, with SMD18's radii for Br and I and at least 2 Å for each metal. Elements past Kr have def2's scalar-relativistic core potentials, and there is no other relativity, no spin–orbit coupling and no counterpoise correction. The second continuum is C-PCM, with 1.2 times the van der Waals radii (1.32 Å for H, and at least 2.4 Å for metals) and no surface tensions. The values in a vacuum are on the same structures. There most ions with two or more negative charges don't bind their last electrons, which only the basis holds in. Open shells are unrestricted. Several fillings of the centre's open shell were tried where its levels lie close.", "water": "With outer waters, a water molecule's chemical potential is the step from (H₂O)₁₂ to (H₂O)₁₃, by the means of about 16 searches of each. Without them, it's that of one molecule in the continuum, at 55.34 mol/L.", "electrons": "The electron is at the standard hydrogen electrode, with H₂ gas at 1 bar calculated in the same method.", "properties": "Charges, spins and Wiberg's bond orders are of ωB97M-V's orbitals in SMD, in intrinsic atomic orbitals that are built on the free atoms' Hartree–Fock orbitals. The frontier levels are that calculation's too, where the lowest empty one is often a diffuse state, and the dipole is about the centre of mass.", "tests": "Of 464 species that were searched again with twice the starts, 13 came out over 14 kJ/mol lower with outer waters, which is 2.5 powers of ten in a constant, and 13 as much higher. The largest fall was 25 kJ/mol. Of 925 searches of outer waters on ions that had several, 1 ended over 25 kJ/mol above their middle one, or the lower of two. Such a stray is left out, but wouldn't be noticed in a complex with a ligand, which nearly always has only one. In 189 reactions with no outer waters, ωB97M-V/def2-QZVPPD was 2.9 kJ/mol from the main method on average (4.2% of their free energies' mean size). In 189 reactions with no outer waters, ωB97M-V by Psi4 was 0.9 kJ/mol from the main method on average (1.3% of their free energies' mean size).", "runs": "The runs below include those on rival forms, whose warnings needn't apply to the forms that are used."}, "results": [{"model": "with 12 outer waters", "equation": "[MoOF₂(OH)₃]²⁻ + H⁺ + e⁻ ⇌ [MoF₂(OH)₄]²⁻", "known_error": "Against 76 potentials that were measured, or follow from measured constants, ωB97M-V's values with 12 outer waters were 0.20 V off on average (34% of their mean size), with a mean error of +0.12. The other methods' average misses were: PBE0-D3(BJ) 0.19, r²SCAN-D4 0.31, CCSD(T) 0.08 (on 12). Between like-charged cases that differ only in the ion or the ligand, the 104 changes were off by 35% of their measured mean size, and 96% of the 83 of 0.2 V or more had the right sign. Within one oxidation state, the 46 changes were off by 14% of their measured mean size, and 100% of the 35 of 0.2 V or more had the right sign. The check of ωB97M-V, whose marks were 0.3 V, 50% and 85%, was passed. For the 2 with this case's charges, the mean error was −0.12. Too few have this ion or this ligand to give an error for those.", "scatter": "Independent searches of one solute's outer waters scatter by about 6 kJ/mol, which here is a standard deviation of about 0.08 in the value.", "standard potential against the hydrogen electrode, in V": {"ωB97M-V": -0.31, "PBE0-D3(BJ)": -0.33, "r²SCAN-D4": -0.62}, "agreement": "The 3 methods agree in sign, and span 0.31, or 100% of ωB97M-V's value. They share the structures and the model of the water, whose errors aren't in that spread."}, {"model": "with no outer waters", "equation": "[MoOF₂(OH)₃]²⁻ + H⁺ + e⁻ ⇌ [MoF₂(OH)₄]²⁻", "known_error": "Against 76 potentials that were measured, or follow from measured constants, ωB97M-V's values with no outer waters were 0.47 V off on average (83% of their mean size), with a mean error of +0.43. The other methods' average misses were: PBE0-D3(BJ) 0.36, r²SCAN-D4 0.27, LC-ωPBE-D3(BJ) 0.44, CCSD(T) 0.29 (on 12). Between like-charged cases that differ only in the ion or the ligand, the 104 changes were off by 29% of their measured mean size, and 99% of the 83 of 0.2 V or more had the right sign. Within one oxidation state, the 46 changes were off by 18% of their measured mean size, and 100% of the 35 of 0.2 V or more had the right sign. The check of ωB97M-V, whose marks were 0.3 V, 50% and 85%, was missed. For the 2 with this case's charges, the mean error was −0.19. Too few have this ion or this ligand to give an error for those.", "standard potential against the hydrogen electrode, in V": {"ωB97M-V": -0.27, "PBE0-D3(BJ)": -0.38, "r²SCAN-D4": -0.66, "LC-ωPBE-D3(BJ)": -0.21}, "agreement": "The 4 methods agree in sign, and span 0.45, or 167% of ωB97M-V's value. They share the structures and the model of the water, whose errors aren't in that spread.", "in_another_continuum": {"ωB97M-V in C-PCM": -0.31}}], "change_per_unit_of_pH_V": -0.059, "free_energy's_parts_kJ_per_mol, with H₂ as the reductant": {"ωB97M-V energy in a vacuum": 19.5, "ωB97M-V SMD solvation": -18.6, "B3LYP-D4 nuclear motion, with spin and symmetry": 25.3, "total with no outer waters": 26.3, "ωB97M-V change to the model with outer waters": 3.6, "total with 12 outer waters": 29.9}, "species": [{"species": "[MoOF₂(OH)₃]²⁻", "spin": "doublet", "spins_tried": ["doublet"], "ωB97M-V_⟨S²⟩": 0.756, "coordination_number": 6, "shape": "octahedral", "opposite_each_other": ["F and O", "F and OH", "OH and OH"], "bonds_to_the_centre": [{"donor": "F", "B3LYP-D4_lengths_Å": [2.029, 2.094], "ωB97M-V_bond_orders": [0.43, 0.34]}, {"donor": "O", "B3LYP-D4_lengths_Å": [1.713], "ωB97M-V_bond_orders": [1.76]}, {"donor": "OH", "B3LYP-D4_lengths_Å": [1.99, 2.0, 2.055], "ωB97M-V_bond_orders": [0.64, 0.61, 0.55]}], "ωB97M-V_charges_e": {"Mo": 1.84, "F, on average": -0.72, "O": -0.68, "OH, on average": -0.58}, "ωB97M-V_spin_on_the_centre": 0.95, "most_positive_proton": {"on": "O", "ωB97M-V_charge_e": 0.378, "B3LYP-D4_bond_length_Å": 0.97}, "ωB97M-V_levels_eV": {"highest filled": -7.868, "lowest empty": 0.966}, "ωB97M-V_dipole_D": 0.49, "ωB97M-V_SMD_solvation_energy_kJ_per_mol": -896.6, "B3LYP-D4_zero_point_energy_kJ_per_mol": 117.2, "symmetry_number": 1, "searched": {"relaxations by the learned potential": 264, "constitutions ranked by DFT": 12, "forms that DFT began to relax": 14}, "other_forms": [{"form": "[MoO₂F₂(OH)]²⁻", "spin": "doublet", "shape": "trigonal bipyramidal", "donors": {"F": 2, "O": 2, "OH": 1}, "free_energy_above_it_with_no_outer_waters_kJ_per_mol": {"ωB97M-V": 5.4, "PBE0-D3(BJ)": -3.2, "r²SCAN-D4": 3.6, "LC-ωPBE-D3(BJ)": 4.3}}], "B3LYP-D4_harmonic_wavenumbers_cm⁻¹": "123 149 166 204 213 228 252 257 271 278 323 351 353 432 475 500 552 715 735 750 919 3771 3773 3805", "B3LYP-D4_atoms_Å": "Mo 0.000 0.000 0.000; F 0.265 0.499 -2.016; F -0.120 -1.849 -0.828; O -0.520 -0.552 1.536; O -1.920 0.484 -0.552; O 1.983 -0.250 0.070; O 0.387 1.907 0.414; H 2.259 -1.107 -0.293; H -0.383 2.481 0.278; H -1.913 0.733 -1.488", "its_clusters_with_outer_waters": [{"hydrogen_bonds_given_to_the_outer_waters": 3, "hydrogen_bonds_taken_from_them": 9, "ωB97M-V_charge_on_them_e": -0.56, "B3LYP-D4_bonds_to_the_centre_Å": {"F": [2.016, 2.246], "O": [1.694], "OH": [1.971, 2.005, 2.028]}, "ωB97M-V_chemical_potential_less_that_with_no_outer_waters_kJ_per_mol": -38.3}], "the_first_cluster's_B3LYP-D4_atoms_Å": "Mo 0.000 0.000 0.000; F 0.862 0.947 -1.845; F -0.383 -1.370 -1.429; O -0.764 -0.856 1.246; O -1.591 1.074 -0.654; O 1.884 -0.662 0.179; O 0.641 1.610 0.938; H 2.174 -1.364 -0.443; H 0.040 2.380 0.889; H -1.732 1.043 -1.619; O -3.886 0.483 0.674; H -3.056 0.693 0.171; H -4.547 1.094 0.317; O -1.430 3.542 0.347; H -1.610 2.664 -0.087; H -2.079 3.603 1.063; O 2.946 -2.537 -1.685; H 2.901 -1.807 -2.359; H 3.890 -2.698 -1.535; O 2.719 -0.367 -3.295; H 3.579 0.033 -3.027; H 2.040 0.120 -2.772; O 2.634 -1.376 2.653; H 3.602 -1.351 2.664; H 2.383 -1.147 1.715; O 2.345 3.098 -1.399; H 1.748 2.338 -1.607; H 2.808 3.286 -2.229; O -1.153 1.152 -3.559; H -1.235 2.075 -3.840; H -0.323 1.121 -3.027; O 1.462 1.032 3.451; H 1.177 1.307 2.541; H 1.928 0.180 3.291; O 3.870 1.211 0.048; H 3.401 1.974 -0.356; H 3.159 0.523 0.130; O -0.941 0.403 4.610; H -0.913 0.769 5.506; H -0.060 0.632 4.218; O 5.134 0.533 -2.271; H 4.743 0.783 -1.393; H 5.503 1.356 -2.625; O 0.520 -3.913 -1.547; H 1.460 -3.644 -1.612; H 0.071 -3.043 -1.482"}, {"species": "[MoF₂(OH)₄]²⁻", "spin": "triplet", "spins_tried": ["triplet", "singlet"], "ωB97M-V_⟨S²⟩": 2.008, "coordination_number": 6, "shape": "octahedral", "opposite_each_other": ["F and OH", "F and OH", "OH and OH"], "bonds_to_the_centre": [{"donor": "F", "B3LYP-D4_lengths_Å": [2.037, 2.062], "ωB97M-V_bond_orders": [0.44, 0.41]}, {"donor": "OH", "B3LYP-D4_lengths_Å": [1.976, 2.008, 2.009, 2.061], "ωB97M-V_bond_orders": [0.71, 0.64, 0.64, 0.54]}], "ωB97M-V_charges_e": {"Mo": 1.74, "F, on average": -0.71, "OH, on average": -0.58}, "ωB97M-V_spin_on_the_centre": 1.84, "most_positive_proton": {"on": "O", "ωB97M-V_charge_e": 0.38, "B3LYP-D4_bond_length_Å": 0.97}, "ωB97M-V_levels_eV": {"highest filled": -7.42, "lowest empty": 0.777}, "ωB97M-V_dipole_D": 6.61, "ωB97M-V_SMD_solvation_energy_kJ_per_mol": -915.2, "B3LYP-D4_zero_point_energy_kJ_per_mol": 142.1, "symmetry_number": 2, "searched": {"relaxations by the learned potential": 528, "constitutions ranked by DFT": 27, "forms that DFT began to relax": 28}, "other_forms": [{"form": "[MoOF₂(OH)₂]²⁻", "spin": "singlet", "shape": "trigonal bipyramidal", "donors": {"F": 2, "OH": 2, "O": 1}, "free_energy_above_it_with_no_outer_waters_kJ_per_mol": {"ωB97M-V": 30.5, "PBE0-D3(BJ)": 41.7, "r²SCAN-D4": 58.4, "LC-ωPBE-D3(BJ)": 49.8}}], "B3LYP-D4_harmonic_wavenumbers_cm⁻¹": "124 152 158 169 179 197 203 221 230 272 279 351 405 415 420 467 473 495 581 698 702 728 748 3765 3771 3773 3790", "B3LYP-D4_atoms_Å": "Mo 0.000 0.000 0.000; F -1.071 1.212 1.280; F -0.115 -1.563 1.302; O 0.118 1.509 -1.270; O 1.663 0.516 1.000; O 1.073 -1.161 -1.322; O -1.749 -0.671 -0.725; H 0.600 1.305 -2.087; H 2.463 0.071 0.678; H 1.204 -2.058 -0.982; H -1.651 -1.364 -1.397", "its_clusters_with_outer_waters": [{"hydrogen_bonds_given_to_the_outer_waters": 4, "hydrogen_bonds_taken_from_them": 9, "ωB97M-V_charge_on_them_e": -0.57, "B3LYP-D4_bonds_to_the_centre_Å": {"F": [2.053, 2.062], "OH": [1.975, 1.978, 2.019, 2.076]}, "ωB97M-V_chemical_potential_less_that_with_no_outer_waters_kJ_per_mol": -34.6}], "the_first_cluster's_B3LYP-D4_atoms_Å": "Mo 0.000 0.000 0.000; F -1.102 0.546 1.655; F 0.527 -1.750 0.936; O -0.609 1.665 -0.869; O 1.583 0.784 0.889; O 1.138 -0.517 -1.658; O -1.528 -1.106 -0.721; H -0.272 1.785 -1.783; H 2.429 0.599 0.435; H 0.875 -1.381 -2.022; H -1.220 -1.792 -1.348; O -3.701 -2.022 0.525; H -2.873 -1.688 0.072; H -4.390 -1.975 -0.176; O -3.736 0.633 1.568; H -2.753 0.638 1.681; H -3.907 -0.282 1.258; O 3.665 -0.141 -0.945; H 2.753 -0.337 -1.311; H 4.009 0.575 -1.499; O -0.110 -4.206 0.141; H 0.120 -3.315 0.500; H -1.048 -4.351 0.406; O -5.434 -1.641 -1.642; H -4.762 -0.990 -1.978; H -6.206 -1.106 -1.405; O 1.431 3.145 2.238; H 1.541 2.264 1.801; H 0.740 3.572 1.689; O -2.782 -4.569 0.871; H -3.187 -3.672 0.744; H -3.225 -5.137 0.222; O -3.335 2.225 -0.709; H -2.359 2.096 -0.767; H -3.586 1.709 0.093; O -3.407 0.009 -2.398; H -2.696 -0.404 -1.846; H -3.542 0.868 -1.937; O -0.172 -3.057 -2.319; H -0.577 -3.599 -3.011; H -0.149 -3.623 -1.504; O 0.650 1.414 -3.413; H 1.446 1.964 -3.477; H 0.915 0.640 -2.834; O -0.530 4.063 0.423; H -1.415 4.170 0.802; H -0.568 3.193 -0.053"}], "run_times": ["a search by a learned potential (OrbMol-v2, with a cheap continuum), with single points and forces by B3LYP-D4 in C-PCM water in PySCF, 3 runs (11 to 13 atoms): 152 to 262 s each on 8 vCPUs (AMD EPYC, Intel Xeon).", "relaxation of the likeliest forms by B3LYP-D4 in C-PCM water, in PySCF, 6 runs (10 to 11 atoms): 141 to 425 s each on 8 vCPUs (AMD EPYC, Intel Xeon).", "a search by a learned potential (OrbMol-v2, with a cheap continuum and a closed-shell stand-in for the centre), with single points and forces by B3LYP-D4 in C-PCM water in PySCF, 3 runs (11 to 13 atoms): 129 to 179 s each on 8 vCPUs (AMD EPYC, Intel Xeon).", "a search by a learned potential (OrbMol-v2, with a cheap continuum), with single points by B3LYP-D4 in C-PCM water in PySCF (3 atoms): 18 s on 8 vCPUs (AMD EPYC).", "relaxation of the likeliest forms by B3LYP-D4 in C-PCM water, in PySCF (3 atoms): 17 s on 4 vCPUs (AMD EPYC).", "vibrations by B3LYP-D4 in C-PCM water, in PySCF, 4 runs (2 to 8 atoms): 5 to 136 s each on 4 vCPUs (AMD EPYC).", "def2-TZVPD single points in PySCF, in four functionals in SMD water, and in ωB97M-V also in C-PCM and a vacuum, 13 runs (2 to 11 atoms): 5 to 376 s each on 4 vCPUs (AMD EPYC, Intel Xeon).", "vibrations by B3LYP-D4 in C-PCM water, in PySCF, 2 runs (10 to 11 atoms): 111 to 130 s each on 16 vCPUs (AMD EPYC, Intel Xeon).", "a search of outer waters by a learned potential (OrbMol-v2, with a cheap continuum), 2 runs (46 to 47 atoms): 615 to 690 s each on 32 vCPUs (AMD EPYC, Intel Xeon).", "relaxation with outer waters by B3LYP-D4 in C-PCM water, in PySCF, 4 runs (46 to 47 atoms): 1,265 to 1,770 s each on 16 vCPUs (AMD EPYC, Intel Xeon).", "a search of outer waters by a learned potential (OrbMol-v2, with a cheap continuum), with a closed-shell stand-in for the centre, 2 runs (46 to 47 atoms): 1,196 to 1,201 s each on 32 vCPUs (AMD EPYC).", "vibrations with outer waters by B3LYP-D4 in C-PCM water, in PySCF, 4 runs (46 to 47 atoms): 1,687 to 2,657 s each on 32 vCPUs (AMD EPYC, Intel Xeon).", "def2-TZVPD single points in PySCF, in three functionals in SMD water, 2 runs (46 to 47 atoms): 1,018 to 1,259 s each on 16 vCPUs (Intel Xeon).", "relaxation by B3LYP-D4 in C-PCM water, in PySCF (2 atoms): 17 s on 4 vCPUs (AMD EPYC)."]}